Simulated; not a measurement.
{"material": "amorphous SiO₂/largely crystalline HfO₂ with an oxide layer of 50% La and 50% Mo", "family": "dipole layers between amorphous silica and largely crystalline hafnia", "design": {"dopant": "La", "codopant": "Mo", "share": 50}, "added_cations_1e14_per_cm2": {"La": 3.63, "Mo": 3.63}, "method": "Learned potentials made this structure. NEP89 quenched the two films, and PET-MAD relaxed them, and then, with every mass set to 25 u, melted the middle of the stack at 5000 K, held it at 3200 K for 4.5 ps, cooled it to 1400 K in 9 ps and then to 100 K, and relaxed it. r²SCAN at 500 eV (PAW, Γ point, dipole correction) then relaxed it for up to 12 steps, towards 0.12 eV/Å. Atoms tagged 0 stayed where the potentials put them, and those tagged 2 moved as one body. The undoped stacks' and crystalline oxides' values were calculated beforehand in the DFT code, with the same PAW files. A threshold shift is the vacuum step of a blank, which is the same stack with a layer of HfO₂, less this stack's.", "check_against_measurements": "This method missed its check: for six elements, differences between mean shifts were 0.32 V off, where 0.25 was allowed and predicting no change gives 0.44. That supports a large change's direction, and not its size. The other quantities are unchecked. No measured shift was compared for Mo.", "limits": "There is no silicon channel, gate metal or fixed charge, and the layer was put at the interface by hand. The potentials have no explicit long-range electrostatics. PET-MAD's energies favour large dipoles more than r²SCAN's do, so it probably exaggerates differences between layers. The slab's free faces can set its gap. The melt's height is fixed by an assumed volume for each oxide, which the added thickness mostly repeats.", "note": "This is one small glass. Its step scatters from glass to glass by 0.6 to 1.2 V, depending on the layer, so only the mean of many is a prediction. A state's shares are as the DFT code divides it among the atoms, and another division would give other shares.", "zero_of_the_shifts": "The blank only adds HfO₂ to HfO₂, which should shift nothing, yet its vacuum step lies 0.26 ± 0.05 V from that of the stack with no layer, for an unknown cause. So the zero of these shifts is unsure by about that much, and those from the blank were mostly more negative than the measured ones.", "threshold_shift_of_all_cells_V": {"mean": -0.446, "standard_error": 0.066, "cells": 127, "mean_from_the_stack_with_no_layer": -0.179}, "r2SCAN": {"vacuum_step_hafnia_less_silica_eV": -0.821, "slab_gap_eV": 2.791, "highest_filled_state_shares": {"O": 0.95, "Si": 0.0, "Hf": 0.05, "Mo": 0.0, "La": 0.0}, "lowest_empty_state_shares": {"O": 0.39, "Si": 0.01, "Hf": 0.01, "Mo": 0.57, "La": 0.01}, "threshold_shift_V": -0.881, "largest_force_left_eV_per_angstrom": 0.102, "dopants": {"La": {"effective_coordination_number": 5.39, "oxygen_bond_angstrom": 2.422, "share_of_its_oxygens_on_Si": 0.32, "share_of_its_oxygens_on_Hf": 0.26}, "Mo": {"effective_coordination_number": 4.02, "oxygen_bond_angstrom": 1.784, "share_of_its_oxygens_on_Si": 0.06, "share_of_its_oxygens_on_Hf": 0.41}}, "Si_O_Si_bridges": 45, "oxygens_on_one_Si": 6, "O_O_bonds": 0}, "structure_from_the_learned_potentials": {"cell_angstrom": [10.5, 10.5, 30.0], "elements": "O O O O O Si Si Si Si O Si Si O O O O O O O O Si Si O O Si Si O O O O Si O O Si Si O O Si O O Si Si Si Si O Si O O O O O O Si Si O O O Si O O O O O Si O O O O O Si O O Hf O Hf Hf Hf Hf O O O O O O O O O O O Hf O O O O O O O O O O O O O O Hf Hf Hf O O O O O Hf Hf Hf O O O O O Hf Hf Hf Hf Hf Hf O Hf O Hf Hf O O O O O Hf Hf O O Hf O O O O O Mo O Mo O La O O O La O O O O O O O La O La Mo O O Mo O", "tags": "01101001111001001110010101100011110000111111101110000111000000000011100122111121112121122122212112121221121221212121121212212222112211112122211211111111111111111111111111", "positions_angstrom": [[1.5, 6.109, 8.584], [4.928, 10.028, 13.794], [0.098, 7.451, 12.456], [9.453, 1.032, 5.257], [0.565, 5.095, 13.331], [4.208, 8.184, 6.262], [9.647, 2.476, 6.052], [9.467, 7.979, 11.445], [1.222, 6.573, 13.174], [3.557, 8.672, 11.855], [8.114, 4.667, 9.418], [3.072, 6.487, 8.45], [7.533, 4.379, 7.953], [0.119, 2.733, 14.169], [8.498, 3.562, 5.638], [2.8, 2.696, 7.576], [2.251, 1.512, 9.932], [1.869, 3.043, 12.167], [5.352, 6.722, 11.898], [9.347, 2.106, 7.615], [7.524, 4.675, 6.367], [1.349, 3.649, 13.611], [7.769, 8.031, 7.696], [2.574, 0.237, 15.986], [6.704, 9.218, 7.725], [10.493, 6.633, 8.88], [8.022, 7.295, 11.643], [3.265, 4.152, 5.492], [8.193, 6.123, 5.982], [9.105, 8.671, 5.456], [1.891, 1.539, 11.541], [8.363, 1.488, 12.121], [9.153, 9.509, 11.825], [8.105, 1.792, 10.528], [9.963, 10.041, 5.768], [0.976, 9.902, 5.249], [5.645, 8.907, 6.54], [2.952, 1.328, 8.44], [6.65, 1.496, 9.935], [2.896, 0.643, 12.429], [6.859, 6.141, 11.662], [3.82, 7.116, 11.524], [9.585, 0.389, 12.546], [4.124, 10.085, 12.428], [10.182, 7.783, 9.99], [2.338, 2.895, 6.019], [9.118, 0.772, 9.758], [3.59, 6.726, 9.972], [6.964, 5.514, 10.158], [3.351, 7.867, 7.615], [0.69, 3.065, 5.887], [9.98, 10.101, 7.39], [4.397, 5.188, 6.13], [5.565, 0.292, 9.775], [6.022, 9.328, 9.207], [7.23, 5.038, 12.755], [5.934, 4.643, 5.927], [2.359, 10.478, 5.864], [3.961, 5.355, 7.698], [3.424, 9.337, 5.442], [2.252, 0.192, 7.496], [2.692, 1.472, 5.269], [4.458, 0.77, 8.704], [8.807, 7.499, 6.589], [10.143, 7.243, 7.452], [4.354, 6.725, 5.515], [9.557, 5.386, 9.294], [0.434, 0.899, 11.846], [8.432, 3.342, 10.302], [9.003, 0.622, 8.172], [7.481, 0.161, 7.742], [2.647, 6.395, 12.428], [4.053, 4.863, 24.322], [5.203, 3.112, 24.747], [8.36, 8.358, 20.639], [5.738, 3.219, 19.46], [0.419, 6.603, 19.461], [0.479, 9.946, 19.345], [10.453, 3.122, 24.751], [5.16, 10.389, 17.199], [0.58, 9.4, 16.95], [4.212, 3.138, 20.894], [2.761, 3.12, 24.698], [9.768, 4.912, 19.063], [5.523, 4.864, 22.933], [4.536, 8.379, 19.136], [9.467, 6.6, 20.928], [5.522, 8.365, 22.931], [10.449, 10.121, 24.746], [5.716, 10.028, 19.409], [8.008, 10.119, 24.697], [8.05, 8.369, 22.739], [5.524, 1.367, 22.928], [10.13, 1.29, 18.93], [2.758, 10.117, 24.694], [9.499, 10.118, 20.809], [4.456, 4.846, 18.96], [2.802, 1.372, 22.739], [1.675, 10.161, 21.028], [2.8, 8.371, 22.734], [1.688, 2.952, 20.808], [5.2, 10.116, 24.744], [5.198, 6.614, 24.746], [8.946, 2.852, 16.695], [5.742, 6.654, 19.411], [1.388, 10.122, 23.221], [3.152, 1.325, 20.641], [8.051, 4.868, 22.742], [10.449, 6.618, 24.747], [7.741, 5.114, 15.6], [8.006, 6.622, 24.697], [4.867, 5.42, 15.211], [6.642, 3.116, 23.221], [8.443, 1.349, 20.598], [1.392, 3.122, 23.223], [3.101, 7.748, 16.716], [6.936, 6.679, 21.102], [8.053, 1.371, 22.74], [6.953, 10.199, 21.05], [8.01, 3.119, 24.698], [3.119, 4.865, 20.61], [4.051, 8.365, 24.32], [9.301, 8.368, 24.325], [8.383, 4.856, 20.653], [6.638, 6.615, 23.222], [9.304, 4.868, 24.326], [2.757, 6.62, 24.69], [4.056, 1.365, 24.322], [1.679, 6.587, 21.101], [0.432, 3.256, 19.175], [6.639, 10.117, 23.221], [0.272, 8.371, 22.935], [1.816, 4.967, 19.075], [6.953, 3.052, 21.09], [7.99, 0.221, 16.743], [6.971, 4.913, 19.275], [9.305, 1.371, 24.326], [3.126, 8.334, 20.625], [0.274, 1.374, 22.935], [2.802, 4.866, 22.737], [1.386, 6.62, 23.218], [1.776, 8.259, 19.131], [7.216, 1.422, 18.956], [0.272, 4.87, 22.933], [6.187, 3.117, 17.428], [9.408, 0.228, 14.13], [6.346, 6.206, 15.684], [4.221, 6.575, 20.846], [3.61, 0.811, 17.271], [4.251, 10.098, 20.898], [8.393, 3.612, 13.957], [3.902, 2.43, 16.77], [1.211, 2.978, 17.338], [2.449, 3.905, 14.715], [0.264, 1.266, 16.069], [6.04, 6.687, 17.347], [2.328, 0.628, 18.705], [6.918, 1.961, 15.125], [0.701, 6.523, 17.2], [9.774, 8.303, 19.109], [4.641, 1.401, 19.17], [1.356, 7.379, 14.618], [6.978, 9.988, 14.665], [6.746, 7.678, 14.758], [2.933, 4.615, 16.783], [7.453, 1.957, 16.878], [7.012, 8.406, 19.17], [5.129, 0.122, 11.285], [1.438, 7.904, 16.399], [9.459, 3.079, 20.739]]}, "structure_after_r2SCAN": {"cell_angstrom": [10.5, 10.5, 30.0], "elements": "O O O O O Si Si Si Si O Si Si O O O O O O O O Si Si O O Si Si O O O O Si O O Si Si O O Si O O Si Si Si Si O Si O O O O O O Si Si O O O Si O O O O O Si O O O O O Si O O Hf O Hf Hf Hf Hf O O O O O O O O O O O Hf O O O O O O O O O O O O O O Hf Hf Hf O O O O O Hf Hf Hf O O O O O Hf Hf Hf Hf Hf Hf O Hf O Hf Hf O O O O O Hf Hf O O Hf O O O O O Mo O Mo O La O O O La O O O O O O O La O La Mo O O Mo O", "tags": "01101001111001001110010101100011110000111111101110000111000000000011100122111121112121122122212112121221121221212121121212212222112211112122211211111111111111111111111111", "positions_angstrom": [[1.5, 6.109, 8.584], [5.05, 9.845, 13.745], [0.217, 7.391, 12.488], [9.453, 1.032, 5.257], [0.65, 4.961, 13.279], [4.208, 8.184, 6.262], [9.647, 2.476, 6.052], [9.499, 7.803, 11.513], [1.317, 6.437, 13.167], [3.653, 8.556, 11.832], [8.158, 4.583, 9.417], [3.072, 6.487, 8.45], [7.533, 4.379, 7.953], [0.217, 2.531, 14.085], [8.498, 3.562, 5.638], [2.8, 2.696, 7.576], [2.267, 1.42, 9.922], [1.88, 2.895, 12.083], [5.414, 6.556, 11.914], [9.347, 2.106, 7.615], [7.524, 4.675, 6.367], [1.401, 3.499, 13.535], [7.769, 8.031, 7.696], [2.919, -0.236, 15.854], [6.704, 9.218, 7.725], [10.484, 6.577, 8.864], [8.125, 7.032, 11.843], [3.265, 4.152, 5.492], [8.193, 6.123, 5.982], [9.105, 8.671, 5.456], [1.925, 1.377, 11.523], [8.443, 1.349, 12.099], [9.083, 9.337, 11.798], [8.138, 1.714, 10.529], [9.963, 10.041, 5.768], [0.976, 9.902, 5.249], [5.645, 8.907, 6.54], [2.952, 1.328, 8.44], [6.67, 1.455, 9.957], [2.909, 0.496, 12.463], [6.915, 5.917, 11.773], [3.902, 6.998, 11.518], [9.64, 0.2, 12.475], [4.179, 9.973, 12.427], [10.135, 7.65, 10.026], [2.338, 2.895, 6.019], [9.142, 0.701, 9.751], [3.641, 6.671, 9.955], [7.045, 5.4, 10.229], [3.351, 7.867, 7.615], [0.69, 3.065, 5.887], [9.98, 10.101, 7.39], [4.397, 5.188, 6.13], [5.558, 0.275, 9.773], [6.019, 9.316, 9.201], [7.216, 4.763, 12.835], [5.934, 4.643, 5.927], [2.359, 10.478, 5.864], [3.961, 5.355, 7.698], [3.424, 9.337, 5.442], [2.252, 0.192, 7.496], [2.692, 1.472, 5.269], [4.458, 0.77, 8.704], [8.807, 7.499, 6.589], [10.143, 7.243, 7.452], [4.354, 6.725, 5.515], [9.6, 5.28, 9.221], [0.486, 0.665, 11.748], [8.5, 3.25, 10.284], [9.003, 0.622, 8.172], [7.481, 0.161, 7.742], [2.731, 6.265, 12.404], [4.54, 4.293, 24.178], [5.69, 2.542, 24.603], [8.802, 7.8, 20.491], [6.153, 2.68, 19.347], [0.85, 6.043, 19.317], [0.893, 9.415, 19.192], [10.939, 2.551, 24.607], [5.544, 9.908, 17.005], [0.952, 9.019, 16.953], [4.654, 2.584, 20.785], [3.247, 2.549, 24.554], [10.195, 4.359, 18.914], [6.01, 4.293, 22.789], [4.959, 7.849, 18.992], [9.925, 6.039, 20.791], [6.009, 7.795, 22.787], [10.936, 9.55, 24.602], [6.159, 9.489, 19.263], [8.494, 9.549, 24.552], [8.536, 7.798, 22.595], [6.01, 0.796, 22.784], [10.512, 0.753, 18.816], [3.245, 9.546, 24.55], [9.948, 9.56, 20.674], [4.878, 4.303, 18.86], [3.289, 0.801, 22.595], [2.14, 9.565, 20.87], [3.287, 7.8, 22.59], [2.134, 2.382, 20.69], [5.687, 9.545, 24.6], [5.684, 6.043, 24.602], [9.238, 2.306, 16.526], [6.162, 6.107, 19.291], [1.875, 9.551, 23.077], [3.602, 0.768, 20.502], [8.538, 4.297, 22.597], [10.935, 6.048, 24.603], [8.068, 4.804, 15.576], [8.493, 6.052, 24.553], [5.184, 4.764, 15.139], [7.128, 2.545, 23.077], [8.892, 0.792, 20.449], [1.878, 2.552, 23.079], [3.546, 7.422, 16.476], [7.401, 6.12, 20.962], [8.539, 0.801, 22.596], [7.409, 9.632, 20.9], [8.497, 2.549, 24.554], [3.566, 4.317, 20.482], [4.537, 7.794, 24.175], [9.788, 7.798, 24.18], [8.819, 4.311, 20.502], [7.124, 6.045, 23.078], [9.791, 4.298, 24.181], [3.243, 6.05, 24.546], [4.543, 0.795, 24.178], [2.138, 6.058, 20.937], [0.853, 2.701, 19.071], [7.126, 9.546, 23.077], [0.759, 7.8, 22.79], [2.232, 4.382, 18.968], [7.414, 2.488, 20.941], [8.297, -0.349, 16.596], [7.392, 4.378, 19.136], [9.791, 0.8, 24.182], [3.557, 7.803, 20.458], [0.761, 0.804, 22.791], [3.288, 4.295, 22.593], [1.873, 6.049, 23.074], [2.22, 7.708, 18.9], [7.618, 0.828, 18.827], [0.759, 4.299, 22.788], [6.56, 2.587, 17.346], [9.56, 0.01, 14.055], [6.566, 5.739, 15.558], [4.666, 6.04, 20.719], [3.98, 0.323, 17.122], [4.713, 9.556, 20.757], [8.46, 3.217, 13.967], [4.25, 1.947, 16.626], [1.553, 2.445, 17.197], [2.55, 3.699, 14.599], [0.581, 0.819, 15.883], [6.247, 6.211, 17.214], [2.74, 0.13, 18.584], [7.127, 1.441, 15.058], [1.24, 5.996, 17.084], [10.211, 7.74, 18.978], [5.058, 0.867, 19.018], [1.52, 7.182, 14.628], [7.106, 9.525, 14.581], [6.765, 7.237, 14.61], [3.252, 4.127, 16.668], [7.769, 1.381, 16.772], [7.441, 7.845, 19.025], [5.11, 0.107, 11.274], [1.855, 7.519, 16.421], [9.904, 2.535, 20.616]]}, "run_times": ["melt and quench of 2 cells with the learned potential PET-MAD, 64 runs (170 atoms): 2,538 to 6,444 s each on 4 vCPUs (AMD EPYC, Intel Xeon).", "r²SCAN relaxation, 128 runs (170 atoms): 143 to 1,009 s each on 16 vCPUs (AMD EPYC, Intel Xeon).", "HSE06 single point, 4 runs (170 atoms): 505 to 1,265 s each on 16 vCPUs (AMD EPYC, Intel Xeon)."]}